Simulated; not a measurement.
{"formula": "Ba3Rh2In", "space_group": "P2_1/c", "property": "electric field gradients and quadrupole couplings", "method": {"name": "r²SCAN", "program": "dft", "known_error": "In our tests on 74 crystals, 83 quadrupole couplings of various elements lay typically 10% from the measured ones, and within 25% four times in five, though small ones can be far off."}, "notes": ["The gradients are for atoms at rest. Vzz is the tensor's principal value of largest size. A coupling is the size of eQVzz/h, for the isotope's tabulated quadrupole moment Q (Stone, IAEA, INDC(NDS)-0833, 2021). A site's number counts its element's sites in the structure's order.", "Spin–orbit coupling is left out, which can move the gradients at and beside In. In our tests it moved some heavy elements' by next to nothing, and Bi's in Bi₂Se₃ by over half."], "caution": "Some of these results are doubtful; see the notes after them.", "values": {"sites": {"Ba1": {"Vzz_1e21_V_per_m2": 4.23, "asymmetry": 0.62, "isotope": "137Ba", "quadrupole_coupling_size_MHz": 24.2, "highest_NQR_line_MHz": 12.8}, "Ba2": {"Vzz_1e21_V_per_m2": 5.95, "asymmetry": 0.44, "isotope": "137Ba", "quadrupole_coupling_size_MHz": 33.9, "highest_NQR_line_MHz": 17.5}, "Ba3": {"Vzz_1e21_V_per_m2": 11.0, "asymmetry": 0.83, "isotope": "137Ba", "quadrupole_coupling_size_MHz": 62.7, "highest_NQR_line_MHz": 34.7}, "Rh1": {"Vzz_1e21_V_per_m2": 4.43, "asymmetry": 0.55}, "Rh2": {"Vzz_1e21_V_per_m2": -11.7, "asymmetry": 0.49}, "In": {"Vzz_1e21_V_per_m2": 18.8, "asymmetry": 0.23, "Vzz_axis": "at 87° to its shortest bond (to Rh)", "isotope": "115In", "quadrupole_coupling_size_MHz": 351, "highest_NQR_line_MHz": 58.3}}}, "structure": {"cell": {"a": 9.503, "b": 8.478, "c": 13.424, "beta": 132.54}, "sites": [["Ba", "4e", 0.2096, 0.1567, 0.0519], ["Ba", "4e", 0.2269, 0.0213, 0.7613], ["Ba", "4e", 0.2548, 0.536, 0.8422], ["Rh", "4e", 0.0372, 0.6725, 0.347], ["Rh", "4e", 0.4624, 0.0542, 0.6896], ["In", "4e", 0.325, 0.7606, 0.6021]], "relaxed_in": "r²SCAN", "starting_structure": "a calculated one from the Alexandria database"}, "ground_state": {"method": "r²SCAN", "program": "dft", "energy_above_hull_meV_per_atom": 38, "magnetic_order": "none"}, "notes_on_the_results": {"notes": ["By Löwdin's projections, In's p orbital along the axis of Vzz holds 0.60 electrons, and the two across it 0.73 each on average. These counts move charge from anions to cations, so they compare only between sites with like neighbours, and to about 0.03 electron. In our tests an imbalance of under 0.2 electron followed the gradient poorly.", "At Ba1, Ba2, Ba3, Rh1 and Rh2, a coarser mesh of k-points may change the gradient by up to a quarter, or by 0.04 × 10²¹ V/m² where it is small.", "Where the asymmetry is near 1, Vzz's sign and axis say little."]}, "run_times": {"this_property": ["r²SCAN single point with electric field gradients, 2 runs (24 atoms): 62 s (120 k-points) and 2.7 min (250 k-points) on 16 vCPUs (Intel Xeon).", "r²SCAN single point (24 atoms, 120 k-points): 87 s on 16 vCPUs (Intel Xeon).", "Together these used 82 vCPU-minutes."]}}